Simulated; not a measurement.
{"formula": "Ca2NiWO6", "space_group": "P2_1/c", "property": "electric field gradients and quadrupole couplings", "method": {"name": "r²SCAN+U (U = 2.4 eV on Ni and 3 eV on W)", "program": "our DFT code", "known_error": "In our tests on 74 crystals, none a known magnet or with a U, 83 quadrupole couplings lay typically 10% from the measured ones, but small ones can be far off, and in four salts with nearly degenerate d orbitals Fe's Mössbauer splittings were mostly 1.6 to 3 times too large."}, "notes": ["The gradients are for atoms at rest. Vzz is the tensor's principal value of largest size. A coupling is the size of eQVzz/h, for the isotope's tabulated quadrupole moment Q (Stone, IAEA, INDC(NDS)-0833, 2021). A site's number counts its element's sites in the structure's order.", "Spin–orbit coupling is left out, which can move the gradients at and beside W. In our tests it moved some heavy elements' by next to nothing, and Bi's in Bi₂Se₃ by over half.", "The gradient at Ni is less sure than the known error says. In our repeats of gradients over 0.3 × 10²¹ V/m² that passed our other checks, our DFT code's and VASP's sizes differed by over a quarter at 17 of 48 sites of Ni and 12 of 44 of Ir, against 4% of all others.", "We haven't compared a gradient at W with measurement, so the known error doesn't cover it.", "The gradients are those of the magnetic state, whose order, uneven filling of the orbitals or slight distortion can give a site a gradient or an asymmetry that the structure's symmetry forbids. Where it makes a site's atoms differ, the largest is given. An NQR line leaves out the hyperfine field of that order, which would split it.", "The remaining notes are on the crystal's structure and ground state.", "In our tests on oxides of divalent Mn or Ni, the gap in r²SCAN with a U was mostly too narrow, by up to 1.8 eV.", "r²SCAN+U can choose the wrong magnetic order, or give one to a crystal that really has none."], "values": {"sites": {"Ca": {"Vzz_1e21_V_per_m2": -2.11, "asymmetry": 0.23, "isotope": "43Ca", "quadrupole_coupling_size_MHz": 2.09, "highest_NQR_line_MHz": 0.444}, "Ni": {"Vzz_1e21_V_per_m2": -0.85, "asymmetry": 0.62, "isotope": "61Ni", "quadrupole_coupling_size_MHz": 3.32, "highest_NQR_line_MHz": 1.76}, "W": {"Vzz_1e21_V_per_m2": -3.65, "asymmetry": 0.38}, "O1": {"Vzz_1e21_V_per_m2": 3.08, "asymmetry": 0.55, "Vzz_axis": "towards a neighbouring Ni", "isotope": "17O", "quadrupole_coupling_size_MHz": 1.91, "highest_NQR_line_MHz": 0.543}, "O2": {"Vzz_1e21_V_per_m2": 3.14, "asymmetry": 0.53, "Vzz_axis": "towards a neighbouring Ni", "isotope": "17O", "quadrupole_coupling_size_MHz": 1.95, "highest_NQR_line_MHz": 0.556}, "O3": {"Vzz_1e21_V_per_m2": 3.31, "asymmetry": 0.13, "Vzz_axis": "towards a neighbouring Ni", "isotope": "17O", "quadrupole_coupling_size_MHz": 2.05, "highest_NQR_line_MHz": 0.613}}}, "structure": {"cell": {"a": 5.388, "b": 5.553, "c": 9.351, "beta": 124.8}, "sites": [["Ca", "4e", 0.2348, 0.0535, 0.7476], ["Ni", "2a", 0, 0, 0], ["W", "2d", 0.5, 0, 0.5], ["O", "4e", 0.1682, 0.1942, 0.4559], ["O", "4e", 0.2598, 0.7156, 0.4504], ["O", "4e", 0.3498, 0.0279, 0.2591]], "relaxed_in": "r²SCAN+U (U = 2.4 eV on Ni and 3 eV on W)", "starting_structure": "a measured one from the Crystallography Open Database"}, "ground_state": {"method": "r²SCAN+U", "program": "our DFT code", "energy_above_hull_meV_per_atom": 0, "magnetic_order": "antiferromagnetic"}, "notes_on_the_results": {"notes": ["By Löwdin's projections, O1's p orbital along the axis of Vzz holds 1.64 electrons, and the two across it 1.70 each on average; O2's p orbital along the axis of Vzz holds 1.64 electrons, and the two across it 1.70 each on average; O3's p orbital along the axis of Vzz holds 1.64 electrons, and the two across it 1.70 each on average. These counts move charge from anions to cations, so they compare only between sites with like neighbours, and to about 0.03 electron. So small an imbalance says little about the gradient."]}, "run_times": {"this_property": ["Our DFT code, r²SCAN+U single point with electric field gradients (40 atoms, 96 k-points, spin-polarised): 72 s on 16 vCPUs (Intel Xeon).", "Our DFT code, r²SCAN+U single point (40 atoms, 96 k-points, spin-polarised): 97 s on 16 vCPUs (Intel Xeon).", "Together these used 45 vCPU-minutes."]}}